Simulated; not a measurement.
{"formula": "Ag6TiCl12", "space_group": "R-3", "property": "electric field gradients and quadrupole couplings", "method": {"name": "r²SCAN+rVV10", "program": "dft", "known_error": "In our tests on 74 crystals, 83 quadrupole couplings of various elements lay typically 10% from the measured ones, and within 25% four times in five, though small ones can be far off."}, "notes": ["The gradients are for atoms at rest. Vzz is the tensor's principal value of largest size. A coupling is the size of eQVzz/h, for the isotope's tabulated quadrupole moment Q (Stone, IAEA, INDC(NDS)-0833, 2021). A site's number counts its element's sites in the structure's order."], "caution": "Some of these results are doubtful; see the notes after them.", "values": {"sites": {"Ag": {"Vzz_1e21_V_per_m2": 3.28, "asymmetry": 0.76}, "Ti": {"Vzz_1e21_V_per_m2": -0.32, "asymmetry": 0.0, "isotope": "49Ti", "quadrupole_coupling_size_MHz": 1.9, "highest_NQR_line_MHz": 0.408}, "Cl1": {"Vzz_1e21_V_per_m2": 12.8, "asymmetry": 0.72, "Vzz_axis": "at 14° to its shortest bond (to Ag)", "isotope": "35Cl", "quadrupole_coupling_size_MHz": 25.3, "highest_NQR_line_MHz": 13.7}, "Cl2": {"Vzz_1e21_V_per_m2": 8.05, "asymmetry": 0.94, "Vzz_axis": "at 15° to its shortest bond (to Ti)", "isotope": "35Cl", "quadrupole_coupling_size_MHz": 15.9, "highest_NQR_line_MHz": 9.06}}}, "structure": {"cell": {"a": 11.309, "c": 11.76}, "sites": [["Ag", "18f", 0.0151, 0.2563, 0.6344], ["Ti", "3a", 0, 0, 0], ["Cl", "18f", 0.006, 0.1933, 0.3795], ["Cl", "18f", -0.0061, 0.8284, 0.1169]], "relaxed_in": "r²SCAN+rVV10", "starting_structure": "a calculated one from the Alexandria database"}, "ground_state": {"method": "r²SCAN+rVV10", "program": "dft", "energy_above_hull_meV_per_atom": 28, "magnetic_order": "none"}, "notes_on_the_results": {"notes": ["By Löwdin's projections, Cl1's p orbital along the axis of Vzz holds 1.72 electrons, and the two across it 1.90 each on average; Cl2's p orbital along the axis of Vzz holds 1.73 electrons, and the two across it 1.86 each on average. These counts move charge from anions to cations, so they compare only between sites with like neighbours, and to about 0.03 electron. In our tests an imbalance of under 0.2 electron followed the gradient poorly.", "At Ag and Ti, a coarser mesh of k-points may change the gradient by up to a quarter, or by 0.04 × 10²¹ V/m² where it is small.", "Where the asymmetry is near 1, Vzz's sign and axis say little.", "The remaining notes are on the crystal's structure and ground state.", "The ground state's Fermi level lies about 0.2 eV below a gap of about 1.1 eV, with 2 holes between them for every 19 atoms.", "By the formula's charges, there are holes on its Ag or its anions, which r²SCAN+rVV10 may spread too far. So the real crystal may have moments or a gap, as most other salts with such holes do in our calculations."]}, "run_times": {"this_property": ["r²SCAN+rVV10 single point with electric field gradients, 2 runs (19 atoms): 29 s (250 k-points) and 74 s (540 k-points) on 16 vCPUs (Intel Xeon).", "r²SCAN+rVV10 single point (19 atoms, 250 k-points): 34 s on 16 vCPUs (Intel Xeon).", "Together these used 37 vCPU-minutes."]}}